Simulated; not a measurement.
{"property": "XPS core-level shifts at a defect", "host": "cubic BN", "formula": "BN", "space_group": "F-43m", "defect": "Be on a site of B next to O on a site of N", "symbol": "Be_B–O_N(0)", "charge": 0, "series": ["Core-level shifts of O in cubic BN", "Core-level shifts of Be in cubic BN", "Core-level shifts of the host's atoms around a guest on a site of B next to O on a site of N in cubic BN"], "method": "Every value is calculated by DFT, and not measured, in the plane-wave PAW program VASP 6.6.1. The cell has 216 sites, on a lattice from r²SCAN in our DFT code, with one mean-value k-point, a cutoff of 410 eV and the PAW files B_GW, Be_GW, N and O. The start is the lowest state of this charge in an earlier search of many sites, shapes and spins, in r²SCAN and HSE06. Its relaxation is in the meta-GGA r²SCAN, as a closed shell. That state's bonds, charges and core levels are used to choose at most three atoms, within 5.5 Å of the defect. On that structure, r²SCAN, the screened hybrid HSE06 and the GGA PBEsol give each one's binding energy as the difference of two total energies (ΔSCF), without and with a whole core hole. Its electron leaves the cell, the valence electrons relax, and the atoms and the other core electrons are held. The hole has no spin, and there is no spin–orbit coupling. Such an energy holds a constant of the PAW file, so only its shift is given, from a reference in the same supercell. Our own code aligns each cell with the perfect one by its far atoms' core levels, and takes out the potential of a charged defect's images, as Kumagai and Oba's point charges (Phys. Rev. B 89, 195205) in the crystal's calculated static permittivity. Bader charges are from critic2, with the smooth valence density summed in the whole density's basins, so they can differ from all-electron ones. The warm-ups start from neutral atoms' density, which in a charged cell draws a harmless warning from VASP's mixer (BRMIX).", "definitions": "A positive shift is to a higher binding energy. It's that between two peaks of one sample, with one Fermi level, in the limit of few defects. A defect that moves the Fermi level also moves all the peaks together, which isn't counted. A charged defect's own potential is counted, with no screening by free carriers or by a nearby defect of the other sign. The initial-state part is from the Kohn–Sham core level in the ground state, and the screening part is the rest, which is negative where the electrons screen the hole better than at the reference. The final state is the one that an SCF with a closed shell reached, and there are no satellites, widths or intensities. Few atoms lie beside a dilute defect, so a shift doesn't show that its peak could be seen. A small v is a vacancy.", "lab_check": "This method missed its lab check, whose mark was a mean miss of 25%. On 36 shifts of a host's atom with one or two known bonds changed, r²SCAN's mean miss was 0.63 eV, or 56% of the measured shifts' mean size (59% in HSE06 and 52% in PBEsol). Of the 34 that were measured at 0.3 eV or more, it gave 33 the right sign and 1 almost no shift, but it gave the smaller shift of Si–H in silicon the wrong sign. All are lines of O, C, Si, Ge or As, so no metal's line was checked, and none was measured at a lone defect in a bulk crystal. They are of the same bond at a surface, at an interface or in a film, where its strain, screening and charge differ. Our shift was too large in 13 of the 14 where our defect was charged (mostly O–H), and too small in 15 of the 22 where it was neutral. On 6 shifts between two forms of a guest, mostly in heavily doped or implanted samples, r²SCAN's mean miss was 2.55 eV (89%), with every sign right. Most of that miss is from two shifts in SiO₂ between forms of opposite charge, which it made about 2.5 times too large.", "known_error": "In our tests in r²SCAN, a cell about twice as large moved 35 shifts at 16 charged defects by a mean 0.02 eV (1.5% of their mean size) and at most 0.08, and 12 shifts at 6 neutral ones by a mean 0.04 eV (6%) and at most 0.15, at a deep defect in silicon. A cutoff of 600 eV with harder PAW files for the light elements moved 20 shifts by a mean 0.01 eV (0.7%). Like atoms' core levels in the perfect cells differ by up to 0.04 eV, and mostly by under 0.01, so a shift of under 0.1 eV means little. Searching 61 defects again, with three times the random moves, found a lower state at 7 of their 183 stable charges (4%).", "notes": ["For Be 1s, r²SCAN's initial-state shifts are rough, and so are its screening parts. The whole shifts aren't affected."], "lines": [{"line": "O 1s", "atom": "O1", "which": "the defect's own O", "neighbours_in_r²SCAN": "3 B at 1.60 Å and 1 Be at 1.70 Å", "Bader_charge_in_r²SCAN_e": -1.61, "against": "the line of O_N(+1) in the same crystal", "shift_eV": {"r²SCAN": -0.88, "HSE06": -0.91, "PBEsol": -0.91}, "agreement_between_methods": "The three methods agree on the sign. They span 0.03 eV, or 3% of their mean size.", "parts_in_r²SCAN_eV": {"initial_state": -1.16, "screening": 0.28}, "alignment_and_images_included_in_r²SCAN_eV": -0.53, "reference_sites_in_r²SCAN": [{"neighbours": "4 B at 1.65 Å", "Bader_charge_e": -1.56}]}, {"line": "Be 1s", "atom": "Be2", "which": "the defect's own Be", "neighbours_in_r²SCAN": "3 N at 1.63 Å and 1 O at 1.70 Å", "Bader_charge_in_r²SCAN_e": 1.67, "against": "the line of Be_B(-1) in the same crystal", "shift_eV": {"r²SCAN": 1.57, "HSE06": 1.6, "PBEsol": 1.55}, "agreement_between_methods": "The three methods agree on the sign. They span 0.05 eV, or 3% of their mean size.", "parts_in_r²SCAN_eV": {"initial_state": 1.47, "screening": 0.1}, "alignment_and_images_included_in_r²SCAN_eV": 0.52, "reference_sites_in_r²SCAN": [{"neighbours": "4 N at 1.65 Å", "Bader_charge_e": 1.66}]}, {"line": "N 1s", "atom": "N7", "which": "the N whose bonds the defect changes most, or one of several such, which is on or near a site of its own, 1.6 Å from the nearest part of the defect", "neighbours_in_r²SCAN": "3 B at 1.52 to 1.54 Å and 1 Be at 1.63 Å", "Bader_charge_in_r²SCAN_e": -2.25, "against": "the line of N in the perfect crystal", "shift_eV": {"r²SCAN": -0.92, "HSE06": -0.95, "PBEsol": -0.91}, "agreement_between_methods": "The three methods agree on the sign. They span 0.04 eV, or 4% of their mean size.", "parts_in_r²SCAN_eV": {"initial_state": -1.07, "screening": 0.15}, "alignment_and_images_included_in_r²SCAN_eV": -0.01, "reference_sites_in_r²SCAN": [{"neighbours": "4 B at 1.56 Å", "Bader_charge_e": -2.19}]}], "structure_in_r²SCAN": {"shape": "One O lies on a 4-fold site of N, with 3 B at 1.60 Å and 1 Be at 1.70 Å. One Be lies on a 4-fold site of B, with 3 N at 1.63 Å and 1 O at 1.70 Å. Those two atoms are 1.70 Å apart.", "largest_force_eV_per_Å": 0.03, "triplet_above_the_closed_shell_at_this_structure_and_k_point_eV": 5.49, "nearest_and_most_shifted_atoms": {"columns": "atom, x, y and z (Å from the defect's middle), Bader charge (e), and initial-state shift (eV; B 1s, Be 1s, N 1s and O 1s) from its own site in the perfect crystal, or for one of the defect's own atoms from its reference", "rows": ["O1 -0.491 0.491 -0.491 -1.61 -1.16", "Be2 0.491 -0.491 0.491 +1.67 +1.47", "B3 -1.383 -0.488 -1.383 +2.23 +0.94", "B4 -1.383 1.384 0.488 +2.23 +0.94", "B5 0.489 1.384 -1.383 +2.23 +0.94", "N6 1.407 0.491 1.408 -2.25 -1.07", "N7 1.408 -1.408 -0.491 -2.25 -1.07", "N8 -0.491 -1.407 1.408 -2.25 -1.07", "N9 -2.249 0.440 -2.248 -2.20 +0.26", "N10 -0.440 2.249 -2.249 -2.20 +0.26", "N11 -2.249 2.249 -0.440 -2.20 +0.26", "B12 2.267 -0.446 2.267 +2.20 -0.25", "B13 2.267 -2.267 0.446 +2.20 -0.25", "B14 0.446 -2.267 2.267 +2.20 -0.25", "N15 -0.442 -1.355 -2.239 -2.19 +0.20", "N16 -2.239 -1.355 -0.442 -2.19 +0.20"]}, "references": {"Be_B(-1)": "One Be lies on a 4-fold site of B, with 4 N at 1.65 Å.", "O_N(+1)": "One O lies on a 4-fold site of N, with 4 B at 1.65 Å."}, "primitive_cell_Å": ["1.8049 -1.8049 0.0000", "-1.8049 0.0000 -1.8049", "1.8049 1.8049 0.0000"], "supercell_matrix": [[-3, 0, 3], [-3, 0, -3], [-3, -6, -3]], "nearest_image_Å": 10.8}, "run_times": ["r²SCAN relaxation in VASP, with core levels and a triplet's single point, 3 runs (216 atoms): 242 to 316 s each on 16 vCPUs (AMD EPYC, Intel Xeon).", "r²SCAN relaxation of the perfect cell in VASP, with core levels (216 atoms): 154 s on 16 vCPUs (AMD EPYC).", "r²SCAN single point in VASP, and its Bader charges in critic2, 4 runs (216 atoms): 150 to 168 s each on 16 vCPUs (AMD EPYC, Intel Xeon).", "r²SCAN single points without a core hole and with each, in VASP, from a semilocal warm-up, 4 runs (216 atoms): 347 to 574 s each on 16 vCPUs (AMD EPYC).", "HSE06 single point without a core hole, in VASP, from a semilocal warm-up, 4 runs (216 atoms): 286 to 555 s each on 16 vCPUs (AMD EPYC, Intel Xeon).", "HSE06 single point with a core hole, in VASP, from a semilocal warm-up, 6 runs (216 atoms): 319 to 548 s each on 16 vCPUs (AMD EPYC, Intel Xeon).", "PBEsol single points without a core hole and with each, in VASP, from a semilocal warm-up, 4 runs (216 atoms): 101 to 284 s each on 16 vCPUs (AMD EPYC, Intel Xeon).", "PBEsol single point without a core hole, in VASP, from a semilocal warm-up (216 atoms): 150 s on 16 vCPUs (AMD EPYC)."]}